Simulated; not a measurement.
{"formula": "SrIn2", "space_group": "Imma", "property": "relaxed structure and formation energy", "method": {"name": "r²SCAN", "program": "dft", "known_error": "On alloys and other crystals with few anions or none in our tests, it missed measured formation enthalpies by 0.05 eV per atom and volumes by 1.5% on average. Its competing phases and elements may have used any of our builds. Put on one zero, their energies agreed within 0.13 meV per atom in nine of ten, but about one magnetic run in fifty ended in another state."}, "notes": ["A learned potential took the relaxation's first steps, and DFT finished it. No distortion of lower symmetry was looked for, except any that an order of spins or orbitals brings, so the crystal may be unstable against one.", "The hull is built from a list of measured and predicted phases of these elements, in the same method. Most of those were relaxed by a learned potential and then loosely by DFT, which in a few left the potential's cell as it was.", "The states at the Fermi level are averaged over about 0.1 eV.", "The formation energy is relative to fcc Sr (ferromagnetic in r²SCAN, unlike the real metal; the moments lower that metal by about 8 meV per Sr atom) and tetragonal In."], "values": {"formation_energy_eV_per_atom": -0.597, "energy_above_hull_meV_per_atom": 25, "cohesive_energy_eV_per_atom": 2.79, "band_gap_eV": 0.0, "states_at_fermi_level_per_eV_per_atom": 0.28, "unenhanced_sommerfeld_coefficient_mJ_per_K2_per_mol_of_atoms": 0.67, "density_g_per_cm3": 5.88, "volume_Å3_per_atom": 29.89, "magnetic_order": "none", "dimensions_of_bonding": 3, "is_polar": false, "nearest_neighbours_Å": {"In–In": 2.94, "Sr–In": 3.46}, "neighbours": {"Sr": "12 In at 3.46 to 3.75 Å and 4 Sr (2 at 4.15 and 2 at 4.39 Å)", "In": "4 In (1 at 2.94, 2 at 2.98 and 1 at 3.09 Å) and 6 Sr at 3.46 to 3.75 Å"}, "lowest_mixture_of_other_formulas": [{"formula": "Sr5In9", "space_group": "R-3m", "share_of_atoms": 0.718, "formation_energy_eV_per_atom": -0.533, "structure_is_by_analogy": true}, {"formula": "Sr3In8", "space_group": "Immm", "share_of_atoms": 0.282, "formation_energy_eV_per_atom": -0.488, "structure_is_from": "OQMD"}], "energy_above_that_mixture_meV_per_atom": -77}, "structure": {"cell": {"a": 5.126, "b": 8.175, "c": 8.56}, "sites": [["Sr", "4e", 0, 0.25, 0.0418], ["In", "8h", 0, 0.0609, 0.6617]], "relaxed_in": "r²SCAN", "before_relaxation": {"source": "a calculated one from the Alexandria database", "space_group": "Imma", "cell": {"a": 5.094, "b": 8.131, "c": 8.717}, "sites": [["Sr", "4e", 0, 0.25, 0.044], ["In", "8h", 0, 0.0579, 0.6616]]}}, "notes_on_the_results": {"notes": ["The crystal lies 25 meV per atom above another structure of this formula, one from the Materials Project in space group P6_3/mmc. That structure has a formation energy of −0.621 eV per atom and 29.8 Å³ per atom, and is listed with 6 atoms in its primitive cell. On its own mesh of k-points, that structure's gap is zero in r²SCAN. The Materials Project or the COD lists a sample in that space group.", "The relaxed crystal is itself among the listed phases, one built by analogy with a form of BaIn₂.", "No moments survive from a start with parallel spins.", "Its electrons could fill whole bands, but these overlap the next by at least 0.96 eV."]}, "run_times": {"relaxation_and_ground_state": ["The learned potential PET-MAD, first guess at the structure, which DFT may not use (6 atoms): 13 s on 4 vCPUs (AMD EPYC).", "r²SCAN single point, 4 runs (6 atoms): from 7 s (180 k-points, light settings) to 13 s (500 k-points) on 4 vCPUs, summing to 41 s.", "r²SCAN relaxation, 2 runs (6 atoms): 8 s (256 k-points, 6 steps) and 12 s (500 k-points, 5 steps) on 16 vCPUs (AMD EPYC).", "r²SCAN single point with band energies (6 atoms, 256 k-points, bands at 228 k-points): 6 s on 16 vCPUs (AMD EPYC).", "Together these used 11 vCPU-minutes."]}}